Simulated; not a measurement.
{"formula": "La2CuPtO6", "space_group": "C2/m", "property": "magnetic ground state among collinear orders", "method": {"name": "r²SCAN", "program": "dft", "known_error": "On insulators without a U in our tests, it told rightly whether a magnet has a net moment or is an antiferromagnet in 124 of 135, missed measured ordered moments by 0.4 μB on average, and gave an order to 9 of 22 that really have none. Its competing phases and elements may have used any of our builds. Put on one zero, their energies agreed within 0.13 meV per atom in nine of ten, but about one magnetic run in fifty ended in another state."}, "notes": ["The moments are spins alone, and a site's is that within a sphere whose radius is about 0.4 of its atom's shortest bond.", "A label such as O2 counts that element's sites, in the structure's order.", "The values with spin–orbit coupling rest on a further run, with no atom moved and the spins started along c. All the others leave it out.", "r²SCAN binds monovalent Cu in oxides too weakly against divalent Cu and the metal, by about 0.1 eV for each Cu atom in our test against measurement. So it makes Cu₂O unstable against CuO and Cu, though the real one is stable."], "caution": "Some of these results are doubtful; see the notes after them.", "structure": {"cell": {"a": 9.973, "b": 5.401, "c": 5.534, "beta": 122.23}, "sites": [["La", "4i", 0.2525, 0, 0.7655], ["Cu", "2a", 0, 0, 0], ["Pt", "2d", 0, 0.5, 0.5], ["O", "4i", 0.2644, 0, 0.3511], ["O", "8j", 0.0581, 0.2491, 0.813]], "relaxed_in": "r²SCAN", "starting_structure": "a calculated one from the Alexandria database"}, "values": {"magnetic_order": "antiferromagnetic", "kind_of_order_is_decided_in_this_method": true, "net_moment_μB_per_formula_unit": 0.0, "site_moments_μB": {"Cu": [0.61, -0.61], "O2": [0.05, -0.05]}, "with_spin_orbit": {"sizes_of_spin_moments_μB": {"Cu": 0.61}}, "without_it_on_the_same_k_points": {"sizes_of_spin_moments_μB": {"Cu": 0.61}}, "list_of_orders": [{"order": "spins opposed in all of the Cu–Cu pairs at 5.41 Å, all at 5.54 Å and half at 5.68 Å", "energy_meV_per_magnetic_atom": -3.7}, {"order": "spins opposed in half of the Cu–Cu pairs at 5.41 Å, all at 5.54 Å and 3/4 at 5.68 Å", "energy_meV_per_magnetic_atom": -3.7}, {"order": "the ground state's order (spins opposed in none of the Cu–Cu pairs at 5.41 Å, all at 5.54 Å and all at 5.68 Å)", "energy_meV_per_magnetic_atom": -3.4}, {"order": "spins opposed in none of the Cu–Cu pairs at 5.41 Å, all at 5.54 Å and half at 5.68 Å", "energy_meV_per_magnetic_atom": -2.8}, {"order": "parallel spins", "energy_meV_per_magnetic_atom": 0}]}, "ground_state": {"method": "r²SCAN", "program": "dft", "energy_above_hull_meV_per_atom": 15}, "notes_on_the_results": {"notes": ["By their coarse meshes of k-points, the list's energies can be several meV off.", "The crystal lies 15 meV per atom above another structure of this formula, one built by analogy with a form of La₂CuSnO₆, in space group P2_1/m.", "Spins are parallel out to 5.40 Å, and opposed in all of the Cu–Cu pairs at 5.53 Å and in all at 5.67 Å.", "This is the lowest state found from nine collinear starts. The list's distances and energies, per Cu, are from rougher runs with fewer k-points, on the structure relaxed from parallel spins. With the two compared states relaxed and with the full k-points, this state lies 3.8 meV per Cu below parallel spins. The order that is lowest in the list has no final run to set against this one, so the pattern of the opposed spins is in doubt. The list leaves out further states, from −2.6 up.", "Without a U, the gap in r²SCAN of a compound with moments on an open d shell can be several times too narrow."]}}